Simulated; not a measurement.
{"formula": "Bi2MnPtO8", "space_group": "Cmmm", "property": "band gap", "method": {"name": "HSE06, without phonons or spin–orbit coupling", "program": "dft", "known_error": "In our tests HSE06 left no gap in two magnets that are measured to have one of about 1 eV or more."}, "notes": ["The calculation keeps the crystal's symmetry, so it could miss a gap that needs orbitals or charges to order, or atoms to pair.", "The remaining notes are on the crystal's structure and ground state.", "Without a U, r²SCAN can turn an insulating oxide or halide with moments into a metal.", "r²SCAN can give a metal moments that are too large, or that the real one lacks, and can choose the wrong order."], "structure": {"cell": {"a": 6.698, "b": 6.755, "c": 6.61}, "sites": [["Bi", "4k", 0, 0, 0.2471], ["Mn", "2b", 0.5, 0, 0], ["Pt", "2c", 0.5, 0, 0.5], ["O", "4g", 0.2157, 0, 0], ["O", "4h", 0.2053, 0, 0.5], ["O", "8n", 0, 0.3248, 0.2444]], "relaxed_in": "r²SCAN", "starting_structure": "a calculated one from the Alexandria database"}, "values": {"band_gap_eV": 0.0}, "ground_state": {"method": "r²SCAN", "program": "dft", "energy_above_hull_meV_per_atom": 176, "band_gap_eV": 0.0, "band_gap_with_spin_orbit_eV": 0.0, "magnetic_order": "antiferromagnetic"}, "run_times": {"this_property": ["HSE06 single point with band energies (24 atoms, 54 k-points, bands at 11 k-points, spin-polarised): 72 s on 16 vCPUs (AMD EPYC).", "HSE06 single point with band energies (24 atoms, 54 k-points, bands at 11 k-points, spin-polarised): 58 s on 32 vCPUs (AMD EPYC).", "PBEsol+U single point, 2 runs (24 atoms, 3×3×3 k-mesh, spin-polarised): 10 to 12 s each on 4 vCPUs (AMD EPYC).", "PBEsol+U search for the lowest filling of the orbitals (24 atoms, 3×3×3 k-mesh, spin-polarised, light settings): 50 s on 4 vCPUs (AMD EPYC).", "Together these used 55 vCPU-minutes."]}}